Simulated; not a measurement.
{"step": "SiIOH* → SiOH* + I*", "face": "CsCl-type RuSi(110)", "about": "Part of a network of reactions for the thermal atomic layer deposition of RuSi on itself. The slab was cut from the crystal at rev-vdW-DF2's lattice (a = 2.931 Å), and is 6.3 Å thick, with its lowest 50% of atoms held and Ru and Si outermost. In rev-vdW-DF2 it had the lowest surface energy of 8 endings of 5 low-index faces that aren't polar, each in its smallest cell, at chemical potentials midway between those of the film's equilibria with its two neighbouring solids. In rev-vdW-DF2's tests of this slab with Cl, CO and an adatom, a finer k-mesh than the energies' moved an energy of adsorption by up to 0.03 eV (1.5%), a wider cell (where the site was the same) by 0.02 eV (1.1%), and more held layers by 0.04 eV (2.2%), where the percentages are of those energies' mean size. The film is taken to be this form of the crystal, though it may grow in another, or be amorphous.", "method": "Plane-wave PAW DFT in our DFT code. rev-vdW-DF2 made the structures and vibrations, from starts that learned potentials proposed, and r²SCAN+rVV10, optB88-vdW and RPBE are single points on those structures. optB88-vdW is close kin to rev-vdW-DF2, so their agreement shows little, and RPBE has no dispersion, so it binds large fragments too weakly. A star marks what is adsorbed. Each fragment is alone in its cell on a clean face, where a film that grows is crowded and rough. Energies are electronic, with no zero-point energy unless they say so. The slab is Ru32Si32, with its lowest 32 atoms held, in a cell of 0.97 nm² by 22.5 Å, with a dipole correction. Its k-mesh is 2×2 shifted for structures and 3×3 for energies, which are extrapolated from a Gaussian smearing of 0.2 eV. Each energy had a search for lower electronic states. rev-vdW-DF2's also tested for a magnet, and the other methods have spin only where it found one. Wavenumbers are with the slab held still, so by the reduced mass the stretch of a bond to one of its atoms is too low, by up to about half where that atom is much the lighter. Reactants and products are each at their lowest found, and apart, from runs that aren't among those timed here. Atoms count as bonded within 1.22 times the sum of their covalent radii plus 0.1 Å, and hollows of different stacking aren't told apart.", "search": "The learned potential PET-MAD began 18 scans and 40 guesses with the bonds half made, and refined the lowest, which it also tried at 24 other places. Another learned potential climbed from 32 copies of the lowest tops. DFT tried 3 of the lowest paths, and a lower one may exist. Moves between sites and conformers are taken to be faster than the step. One calculator jumped between all these structures, which is the likely cause of any warning on its trajectory's energy.", "known_errors": ["Against 15 barriers of small molecules on Ru, Rh, Ir and NiAl, derived from measurements (three are those of functionals that match molecular beams, one of them RPBE), the mean absolute error was 0.41 eV (46% of the mean size) in rev-vdW-DF2, 0.50 (55%) in r²SCAN+rVV10, 0.35 (39%) in optB88-vdW and 0.16 (18%) in RPBE. On average rev-vdW-DF2 put the 7 from the gas 0.56 eV (77%) too low, the 5 splittings on the surface 0.29 eV (31%) too low and the 3 recombinations 0.28 eV (22%) too high. In rev-vdW-DF2, 29 differences between them of over 0.2 eV (0.87 on average) were 58% off, and 86% had the right sign. So rev-vdW-DF2 missed our pass mark (0.2 eV and 25%, with differences under 50% off and 85% right in sign). RPBE met it. Trends between faces are barely tested. No measured case had a halogen, a precursor or a large ligand, or was on Mo or a silicide.", "A random 162 steps were searched again on PET-MAD alone, about three times as hard and from another seed. In rev-vdW-DF2 its top was over 0.1 eV lower (about 14% of a typical barrier) in 24, and that much higher in 11. Only 10 of the lower ones were converged saddles that lead to the products, and those were at most 0.5 eV lower.", "As a test of the program alone, VASP made r²SCAN+rVV10 single points on the same structures for 1099 steps of smaller fragments without spin. Its barriers differed from our DFT code's by a mean 0.004 eV (0.6% of their mean size), and by at most 0.03."], "outcome": "The top is a saddle that was converged on DFT's forces, with a negative curvature along its mode. DFT relaxations from its two sides gave the structures before and after it. Those could stop at 0.05 eV/Å, so either may be a shelf and no true minimum.", "top_above_the_reactants_eV": {"rev-vdW-DF2": 0.07, "r²SCAN+rVV10": 0.07, "optB88-vdW": 0.1, "RPBE": 0.14, "range": "0.07 eV, of values near zero (0.03 eV without RPBE)"}, "reaction_energy_eV": {"rev-vdW-DF2": -0.43, "r²SCAN+rVV10": -0.47, "optB88-vdW": -0.32, "RPBE": -0.26, "range": "0.21 eV, 57% of their mean size (0.15 eV without RPBE)", "signs": "agree"}, "rates": {"about": "By transition-state theory, at kT/h over the highest in free energy of the top and the two sides, with no tunnelling, diffusion or count of equivalent paths. Where two fragments meet, a constant is per site, and is to be multiplied by both coverages. The adsorbate's atoms vibrate harmonically on a rigid slab, with imaginary modes and those under 50 cm⁻¹ raised to that, which understates the entropy of what is loosely bound.", "°C": [200, 300, 400], "forward": {"rev-vdW-DF2_zero_point_change_to_the_top_eV": -0.01, "rev-vdW-DF2_prefactor_over_the_top_at_300_°C_per_s": "2.0e+12", "log10_rate_constant_per_s": {"rev-vdW-DF2": [11.6, 11.7, 11.8], "r²SCAN+rVV10": [11.7, 11.8, 11.9], "optB88-vdW": [11.4, 11.5, 11.7], "RPBE": [10.9, 11.2, 11.4], "range": [0.8, 0.6, 0.5], "range_without_RPBE": [0.3, 0.3, 0.2]}}, "backward": {"rev-vdW-DF2_zero_point_change_to_the_top_eV": -0.01, "rev-vdW-DF2_prefactor_over_the_top_at_300_°C_per_s": "1.2e+12", "log10_rate_constant_per_s": {"rev-vdW-DF2": [6.8, 7.8, 8.4], "r²SCAN+rVV10": [6.4, 7.4, 8.1], "optB88-vdW": [7.7, 8.5, 9.0], "RPBE": [8.0, 8.7, 9.2], "range": [1.6, 1.3, 1.1], "range_without_RPBE": [1.3, 1.1, 0.9]}}}, "in_rev-vdW-DF2": {"apart": {"SiIOH*": "Si to 2 Ru and 2 Si", "I*": "I to 2 Ru", "SiOH*": "Si to 2 Ru and 2 Si"}, "along_the_path": {"before": {"eV_against_the_top_on_the_structures_mesh": -0.07, "parting_Si3–I4_Å": 2.54, "bonded": "Si to 2 Ru and 1 Si"}, "top": {"eV_against_the_top_on_the_structures_mesh": 0.0, "parting_Si3–I4_Å": 2.69, "bonded": "Si to 2 Ru and 1 Si"}, "after": {"eV_against_the_top_on_the_structures_mesh": -0.48, "parting_Si3–I4_Å": 3.94, "bonded": "Si to 2 Ru and 2 Si; I to 2 Ru and 1 Si"}}, "at_the_top": {"bonds_to_the_slab_Å": {"Si3–Ru(s)": [2.39, 2.41], "Si3–Si(s)": [2.74]}, "own_bonds_Å": {"O1–H2": 0.97, "O1–Si3": 1.65, "Si3–I4": 2.69}, "bader_charge_e": 0.18, "bader_charges_e": {"O1": -1.38, "H2": 0.58, "Si3": 1.38, "I4": -0.41}, "work_function_eV": {"clean": 5.14, "with_it": 4.87}, "d_band_centre_of_the_bonded_atoms_when_clean_eV": -1.33, "largest_move_of_a_slab_atom_Å": 0.18, "wavenumbers_cm-1": "29i 25 77 98 166 184 198 230 294 749 867 3708", "structure_Å": "O1 0.00 0.00 3.18; H2 0.42 -0.10 4.05; Si3 0.82 -0.48 1.83; I4 2.95 -1.65 2.99; Si(s) 2.30 -1.63 -0.17; Ru(s) 1.41 0.82 -0.08; Ru(s) -0.24 -1.56 -0.05"}}, "run_times": ["a search for a fragment's poses with the learned potential PET-MAD (68 atoms): 357 s on 16 vCPUs (AMD EPYC).", "a search for a step's saddles with the learned potential PET-MAD (68 atoms): 715 s on 16 vCPUs (AMD EPYC).", "rev-vdW-DF2 search for a saddle and its ends in our DFT code, with the learned potential PET-MAD choosing the steps, 2 runs (68 atoms): 237 to 524 s each on 16 vCPUs (AMD EPYC).", "rev-vdW-DF2 relaxation of a slab in our DFT code (64 atoms): 22 s on 16 vCPUs (AMD EPYC).", "rev-vdW-DF2 single point on a slab in our DFT code, with a search for lower electronic states, 3 runs (64 to 68 atoms): 13 to 185 s each on 16 vCPUs (AMD EPYC).", "r²SCAN+rVV10 single point on a slab in our DFT code, with a search for lower electronic states, 2 runs (64 to 68 atoms): 57 to 112 s each on 16 vCPUs (AMD EPYC).", "optB88-vdW single point on a slab in our DFT code, with a search for lower electronic states, 2 runs (64 to 68 atoms): 25 to 26 s each on 16 vCPUs (AMD EPYC).", "RPBE single point on a slab in our DFT code, with a search for lower electronic states, 2 runs (64 to 68 atoms): 15 to 24 s each on 16 vCPUs (AMD EPYC).", "searches for saddles and their ends with a learned potential, and not DFT (68 atoms): 25 s on one shared H100.", "rev-vdW-DF2 force constants of an adsorbate by finite differences in our DFT code (68 atoms): 274 s on 16 vCPUs (AMD EPYC)."]}